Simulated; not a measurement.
{"formula": "TlGeClF6", "space_group": "P1", "property": "Bader charges", "method": {"name": "r²SCAN, with Bader's analysis of the density", "program": "our DFT code", "known_error": "In our tests on over 100 crystals, our DFT code's and VASP's mean charges of an element differed by 0.01 e in the median, and by about 0.3 e at most, in perchlorates, where our DFT code's match a calculation with all the electrons."}, "notes": ["A Bader charge is not an oxidation state: in a salt it's usually smaller, and in an alloy it also counts how the atoms share the space.", "Our own script averages the atoms' charges, and gives any maximum of the density on a bond between two like atoms of a non-metal or metalloid to those atoms.", "The values leave out spin–orbit coupling.", "The remaining notes are on the crystal's structure and ground state.", "The gap of a halide in r²SCAN is typically 25 to 35% too narrow, by our tests."], "structure": {"cell": {"a": 4.621, "b": 5.337, "c": 5.489, "alpha": 96.98, "beta": 91.41, "gamma": 100.44}, "sites": [["Tl", "1a", 0, 0, 0], ["Ge", "1a", 0.9408, 0.4378, 0.6412], ["Cl", "1a", 0.4743, 0.9301, 0.1848], ["F", "1a", 0.072, 0.3007, 0.3584], ["F", "1a", 0.1564, 0.7558, 0.6438], ["F", "1a", 0.2339, 0.3364, 0.8161], ["F", "1a", 0.6446, 0.5166, 0.491], ["F", "1a", 0.737, 0.1202, 0.6999], ["F", "1a", 0.8311, 0.5661, 0.9473]], "relaxed_in": "r²SCAN", "starting_structure": "a calculated one from the Alexandria database"}, "values": {"mean_charges_e": {"Tl": 1.78, "Ge": 2.79, "Cl": -0.32, "F": -0.71}, "mean_basin_volumes_Å3": {"Tl": 16.4, "Ge": 5.5, "Cl": 26.5, "F": 13.9}}, "ground_state": {"method": "r²SCAN", "program": "our DFT code", "energy_above_hull_meV_per_atom": 33, "magnetic_order": "none"}, "run_times": {"this_property": ["Our DFT code, r²SCAN single point with Bader charges (9 atoms, 320 k-points): 10 s on 16 vCPUs (Intel Xeon)."]}}